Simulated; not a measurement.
{"formula": "C28H28Cl6Fe2N4O2S2", "space_group": "P-1", "property": "spin–orbit splittings at the band edges", "method": {"name": "r²SCAN with spin–orbit coupling", "program": "dft", "known_error": "In our tests on 11 semiconductors with no atom heavier than tellurium, r²SCAN's split-off energies were typically 5% under the measured ones (in Carrier and Wei, arXiv:cond-mat/0403409), while its gaps are usually too narrow, and its spin splittings have had only one test against measurement (Sakano et al., arXiv:1205.3005)."}, "notes": ["The bands, and so the gap, were made self-consistent with spin–orbit coupling, with no atom moved.", "The crystal has an inversion, which with time reversal keeps every level twofold, so no band's spins are split.", "Coordinates of k are in the reciprocal axes of the conventional cell.", "The remaining notes are on the crystal's structure and ground state.", "In a crystal of molecules, the gap in r²SCAN+rVV10 was typically 35 to 45% narrower than by G₀W₀ in our tests."], "values": {"r²SCAN_gap_without_the_coupling_eV": 2.41, "r²SCAN_gap_with_the_coupling_eV": 2.39, "valence_top_at": "near k = (0.33, 0, 0)", "conduction_bottom_at": "zone-boundary point k = (0, 0, 0.5)", "valence_spin_splitting_meV": 0, "valence_spin_splitting_coefficient_α_eV_Å": 0, "conduction_spin_splitting_meV": 0, "conduction_spin_splitting_coefficient_α_eV_Å": 0}, "structure": {"cell": {"a": 9.541, "b": 9.809, "c": 10.598, "alpha": 94.07, "beta": 112.83, "gamma": 115.58}, "sites": [["N", "2i", 0.0951, 0.0444, 0.1947], ["N", "2i", 0.2194, 0.0652, 0.4352], ["H", "2i", -0.0025, 0.3774, 0.0854], ["H", "2i", 0.0602, 0.7226, 0.1672], ["H", "2i", 0.1295, 0.971, 0.9667], ["H", "2i", 0.1226, 0.1478, 0.9749], ["H", "2i", 0.1934, 0.0391, 0.5176], ["H", "2i", 0.2229, 0.1183, 0.2185], ["H", "2i", 0.203, 0.3988, 0.3551], ["H", "2i", 0.2036, 0.4857, 0.9567], ["H", "2i", 0.2387, 0.7342, 0.439], ["H", "2i", 0.2906, 0.8382, 0.0607], ["H", "2i", 0.3705, 0.7493, 0.6815], ["H", "2i", 0.3907, 0.0781, 0.7352], ["H", "2i", 0.4661, 0.4257, 0.8533], ["H", "2i", 0.4652, 0.4796, 0.6077], ["Fe", "2i", 0.3269, 0.6436, 0.2387], ["C", "2i", 0.0422, 0.02, 0.9512], ["C", "2i", 0.0706, 0.002, 0.3039], ["C", "2i", 0.1361, 0.417, 0.1319], ["C", "2i", 0.2, 0.7688, 0.2242], ["C", "2i", 0.2454, 0.4291, 0.2751], ["C", "2i", 0.2448, 0.4748, 0.0639], ["C", "2i", 0.2936, 0.7743, 0.368], ["C", "2i", 0.3105, 0.7076, 0.7497], ["C", "2i", 0.3213, 0.8306, 0.1684], ["C", "2i", 0.3914, 0.1395, 0.4587], ["C", "2i", 0.4206, 0.4937, 0.2947], ["C", "2i", 0.4205, 0.5222, 0.1646], ["C", "2i", 0.4758, 0.842, 0.4024], ["C", "2i", 0.4916, 0.8753, 0.2771], ["O", "2i", 0.4304, 0.1837, 0.3649], ["S", "2i", 0.1254, 0.1265, 0.7107], ["Cl", "2i", 0.1838, 0.4986, 0.6869], ["Cl", "2i", 0.1759, 0.7909, 0.7418], ["Cl", "2i", 0.4843, 0.7721, 0.9253]], "relaxed_in": "r²SCAN+rVV10", "starting_structure": "a measured one from the Crystallography Open Database"}, "ground_state": {"method": "r²SCAN+rVV10", "program": "dft", "energy_above_hull_meV_per_atom": 320, "magnetic_order": "none"}, "notes_on_the_results": {"notes": ["Without the coupling, neither edge is a threefold level that lies clear of the other bands, so no split-off energy is given.", "The remaining notes are on the crystal's structure and ground state.", "Its volume ends 7% smaller than in the measured structure from which it began. The calculation leaves out thermal and zero-point expansion."]}, "run_times": {"this_property": ["r²SCAN single point, 2 runs (72 atoms): 10 s (12 k-points) and 56 s (60 k-points) on 16 vCPUs (Intel Xeon).", "r²SCAN single point with band energies, 2 runs (72 atoms, 12 k-points): 37 s (bands at 70 k-points) and 40 s (bands at 29 k-points) on 16 vCPUs (Intel Xeon).", "r²SCAN+SOC single point with band energies (72 atoms, 12 k-points, with a search for the band edges over many further k-points): 51 s on 16 vCPUs (Intel Xeon).", "Together these used 52 vCPU-minutes."]}}